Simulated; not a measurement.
{"formula": "Ca3Pd4Si4", "space_group": "I-43m", "property": "orbital make-up of the electronic states", "method": {"name": "r²SCAN, with Löwdin's projections of the states", "program": "our DFT code", "known_error": "In our tests on 61 crystals, our DFT code and VASP agreed within 0.05 eV on a centre and 1 point on a share nine times in ten, but another choice of orbitals often changes a share by 10 to 60% of itself, and typically moves a centre by 0.1 eV, or by 0.3 for an early metal's d and 0.7 for a metal's p."}, "notes": ["Our DFT code projects the states on free atoms' orbitals, made orthogonal by Löwdin's method, and our own script averages over energy, so counts and shares are approximate.", "A shell's centre is the mean energy of the middle 80% of its filled states, over all its element's atoms, and its marks are the means around their 10% and 90% points. Its count includes its share of the bonds, so a formally empty shell has one too.", "Energies are from the Fermi level, and states are counted down to −12 eV, or −17 for Si 3p. A shell may have gaps between its marks, so its centre is a mean and needn't be a level. Weight in a distant band can pull a mark far out, and the centre too.", "Densities of states are of both spins, and are converged to about 5%, except beside narrow peaks and in dips. Those at the Fermi level are averaged over about 0.1 eV, so beside a steep edge they take in its tail.", "The rest of the states lies in shells that aren't named, such as most elements' outer s, or in no orbital, as between the atoms. Most metals' empty p shells aren't projected on, so their neighbours' counts and shares take in part of that weight.", "The empty d shell of Ca is projected on for the shares, and not for the counts.", "The d shell of Ca is wide enough to take in part of the neighbours' states, so its weight at the Fermi level can be too high."], "structure": {"cell": {"a": 7.536}, "sites": [["Ca", "6b", 0, 0.5, 0.5], ["Pd", "8c", 0.1422, 0.1422, 0.1422], ["Si", "8c", 0.3181, 0.3181, 0.3181]], "relaxed_in": "r²SCAN", "starting_structure": "a calculated one from the Alexandria database"}, "values": {"filled_shells": {"Pd 4d": {"electrons_per_atom": 9.3, "centre_eV": -4.19, "lower_mark_eV": -5.8, "upper_mark_eV": -2.5}, "Si 3p": {"electrons_per_atom": 3.2, "centre_eV": -3.07, "lower_mark_eV": -5.5, "upper_mark_eV": -0.4}}, "states_at_the_fermi_level_per_eV_per_atom": 0.44, "mean_states_per_eV_per_atom_in_ranges_from_the_fermi_level": {"−1.5 to 0 eV": 0.41, "−0.3 to 0 eV": 0.49, "0 to 0.3 eV": 0.35, "0 to 1.5 eV": 0.34}, "shares_at_the_fermi_level_percent": {"Si 3p": 44, "Ca 3d": 23, "Pd 4d": 22, "the rest": 10}, "states_at_the_fermi_level_per_eV_per_atom_of_its_element": {"Ca 3d": 0.37, "Pd 4d": 0.27, "Si 3p": 0.54}}, "ground_state": {"method": "r²SCAN", "program": "our DFT code", "energy_above_hull_meV_per_atom": 89, "magnetic_order": "none"}, "notes_on_the_results": {"notes": ["Within 1.5 eV of the Fermi level the density of states, per eV and atom and averaged over about 0.1 eV, is highest (0.60) at −0.35 eV. It stays above half of that from −0.68 to +0.62 eV. Within 1.5 eV of the Fermi level it is lowest (0.23) at +0.80 eV.", "The remaining notes are on the crystal's structure and ground state.", "Another structure of this formula, one from Alexandria in space group Immm, lies 71 meV per atom below the crystal."]}, "run_times": {"this_property": ["Our DFT code, r²SCAN single point with density of states, 2 runs (11 atoms, 7×7×7 k-mesh, 13×13×13 k-mesh for the density of states): 21 to 25 s each on 16 vCPUs (Intel Xeon).", "Of these, the runs added for the analysis of the shells (methods run: r²SCAN) used 6.7 vCPU-minutes.", "Of these, the runs added for the analysis of the Fermi level (methods run: r²SCAN) used 5.6 vCPU-minutes.", "A calculation may also rest on runs that weren't added for it."]}}